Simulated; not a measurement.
{"formula": "Al2Se2BrCl", "space_group": "Cm", "property": "band gap", "method": {"name": "HSE06, without phonons or spin–orbit coupling, but for the values that name the coupling", "program": "dft", "known_error": "In our tests on crystals other than halides to which it gave 4 to 6 eV, HSE06 missed 14 measured band gaps by 0.4 eV on average, nearly always too narrow, and 28 edges of absorption by as much, either way."}, "notes": ["HSE06's band edges were sought on its k-mesh, at points where the ground state's bands lie at or near their edges, and where its own levels pointed to a narrower gap. So a place that symmetry doesn't fix is usually taken from those bands, and is only rough.", "The change that spin–orbit coupling makes to the gap is from HSE06 made self-consistent with it.", "Coordinates of k are in the reciprocal axes of the conventional cell."], "values": {"band_gap_eV": 4.11, "gap_type": "indirect, but nearly direct", "valence_top_at": "near k = (0, 0.09, 0)", "conduction_bottom_at": "zone-boundary point k = (1, 0, 0)", "least_direct_gap_eV": 4.14, "least_direct_gap_at": "Γ", "band_gap_with_spin_orbit_eV": 4.01, "valence_top_with_spin_orbit_at": "Γ", "least_direct_gap_with_spin_orbit_eV": 4.02}, "structure": {"cell": {"a": 14.298, "b": 3.799, "c": 6.752, "beta": 117.53}, "sites": [["Al", "2a", 0, 0, 0], ["Al", "2a", 0.3521, 0, 0.1012], ["Se", "2a", 0.544, 0, 0.2509], ["Se", "2a", 0.8072, 0, 0.8506], ["Br", "2a", 0.2935, 0, 0.3591], ["Cl", "2a", 0.0571, 0, 0.7634]], "relaxed_in": "r²SCAN+rVV10", "starting_structure": "a calculated one from the Open Quantum Materials Database"}, "ground_state": {"method": "r²SCAN+rVV10", "program": "dft", "energy_above_hull_meV_per_atom": 9, "band_gap_eV": 3.66, "magnetic_order": "none"}, "run_times": {"this_property": ["HSE06 single point with band energies (6 atoms, 36 k-points, bands at 6 k-points): 8 s on 16 vCPUs (AMD EPYC).", "r²SCAN+SOC single point with band energies (6 atoms, 48 k-points, with a search for the band edges over many further k-points): 7 s on 16 vCPUs (AMD EPYC).", "HSE06+SOC single point with band energies (6 atoms, 36 k-points, bands at 1 k-point): 35 s on 16 vCPUs (AMD EPYC).", "r²SCAN single point, 2 runs (6 atoms): 6 s (60 k-points) and 26 s (240 k-points) on 4 vCPUs (Intel Xeon).", "r²SCAN single point with band energies, 4 runs (6 atoms, 60 k-points): from 14 s (bands at 15 k-points) to 25 s (bands at 112 k-points) on 4 vCPUs (Intel Xeon), summing to 70 s.", "Together these used 20 vCPU-minutes."]}}